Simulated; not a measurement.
{"formula": "Ba2H3I", "space_group": "P-3m1", "property": "lattice thermal conductivity", "of": {"temperature_K": 300}, "method": {"name": "the phonons' Boltzmann equation with three-phonon, four-phonon and isotope scattering, and wave-like tunnelling between branches, on forces from r²SCAN", "program": "The DFT code, phono3py 4.13 and FourPhonon 1.3, with our own scripts for the force constants", "known_error": "In our test of r²SCAN near 300 K on 7 crystals with such strongly damped phonons, it was typically a factor of 1.4 from the measured value, and mostly too low. None of those was a metal or a magnet, or held hydrogen."}, "notes": ["The crystal is taken as perfectly ordered, and any mixing of its elements on one kind of site, as in a solid solution, would usually lower the conductivity, and greatly if their masses differ widely.", "The conductivity is a mean over directions, for the perfect lattice as it is at 0 K, whether or not that survives to this temperature.", "The force constants were fitted to the forces in 124 randomly displaced supercells, with Born charges found by perturbation theory with r²SCAN.", "The strongest bonds set the cubic forces' share, which says little of a loosely held atom.", "The carriers' medians are weighted by the heat that each mode carries, and that of the free path needn't be the product of the other two. These medians follow whichever modes still carry the heat, so more scattering can raise them.", "Branches are counted from the lowest at each wavevector.", "The phonons' mesh has 2,025 wavevectors, and a listed mode's share of the heat is that of all its equivalent wavevectors together. The modes nearest Γ also stand for the longer waves that the mesh misses, so their shares, and those of the lowest frequencies, depend on the mesh. The four-phonon rates are sampled at random, so the lifetime and share of a mode that is scattered mostly that way can be far off.", "Tunnelling between branches is in the conductivity, and is left out of the shares of the heat and of the medians.", "Hydrogen's zero-point motion is large, and its effect on the force constants is left out. In our test, r²SCAN gave LiH 1.5 times its measured conductivity, and NaH 3 times a pressed pellet's.", "Wavevectors q are in the reciprocal axes of the conventional cell.", "The values leave out spin–orbit coupling.", "The remaining notes are on the crystal's structure and ground state.", "The gap in r²SCAN is typically 20 to 30% too narrow, by our tests."], "caution": "Some of these results are doubtful; see the notes after them.", "values": {"conductivity_W_per_m_K": 2.2, "conductivity_by_axis_W_per_m_K": {"a": 2.1, "b": 2.1, "c": 2.3}, "isotopically_pure_conductivity_W_per_m_K": 2.2, "conductivity_in_100_nm_grains_W_per_m_K": 1.9, "frequency_below_which_heat_is_carried_in_100_nm_grains_cm-1": {"50%": 53, "90%": 88}, "percent_of_heat_by_the_lowest_three_branches_in_100_nm_grains": 60, "lattice_thermal_diffusivity_mm2_per_s": 1.8, "isochoric_heat_capacity_MJ_per_m3_K": 1.22, "heat_carriers": {"median_free_path_nm": 12, "median_speed_km_per_s": 1.7, "median_lifetime_ps": 7.6, "percent_of_heat_capacity_that_carries_half_the_heat": 5.3}, "frequency_below_which_heat_is_carried_cm-1": {"50%": 51, "90%": 84}, "percent_of_heat_by_frequency_cm-1": {"0 to 20": 10, "20 to 40": 23, "40 to 60": 34, "60 to 80": 21, "80 to 100": 7, "100 to 120": 2, "over 120": 4}, "percent_of_heat_by_branch": {"1": 18, "2": 23, "3": 22, "4": 13, "5": 9, "6": 4, "7 to 18": 12}, "modes_that_carry_the_most_heat": [{"branch": 2, "at": "q = (1/15, 0, 1/9)", "equivalent_wavevectors": 6, "frequency_cm-1": 14, "speed_km_per_s": 2.0, "lifetime_ps": 61, "percent_of_heat": 1.7}, {"branch": 3, "at": "q = (0, 0, 1/9)", "equivalent_wavevectors": 2, "frequency_cm-1": 15, "speed_km_per_s": 3.3, "lifetime_ps": 68, "percent_of_heat": 1.7}, {"branch": 3, "at": "q = (1/15, 0, 0)", "equivalent_wavevectors": 6, "frequency_cm-1": 20, "speed_km_per_s": 3.5, "lifetime_ps": 15, "percent_of_heat": 1.6}, {"branch": 2, "at": "q = (1/15, 0, 0)", "equivalent_wavevectors": 6, "frequency_cm-1": 12, "speed_km_per_s": 2.2, "lifetime_ps": 26, "percent_of_heat": 1.1}, {"branch": 3, "at": "q = (1/15, 1/15, 1/9)", "equivalent_wavevectors": 12, "frequency_cm-1": 37, "speed_km_per_s": 3.2, "lifetime_ps": 9.1, "percent_of_heat": 1.0}, {"branch": 3, "at": "q = (1/15, 0, 1/9)", "equivalent_wavevectors": 6, "frequency_cm-1": 27, "speed_km_per_s": 3.5, "lifetime_ps": 12, "percent_of_heat": 1.0}, {"branch": 1, "at": "q = (0, 1/15, 1/9)", "equivalent_wavevectors": 6, "frequency_cm-1": 15, "speed_km_per_s": 2.2, "lifetime_ps": 28, "percent_of_heat": 1.0}, {"branch": 1, "at": "q = (1/15, 0, 0)", "equivalent_wavevectors": 6, "frequency_cm-1": 10, "speed_km_per_s": 2.0, "lifetime_ps": 29, "percent_of_heat": 0.9}], "heat_capacity_weighted_anharmonic_linewidth_percent_of_frequency": 4.8, "cubic_forces_at_classical_thermal_displacements_percent_of_harmonic": 21, "four_phonon_percent_of_heat_carrying_phonons_scattering": 19, "tunnelling_percent_of_conductivity": 7}, "structure": {"cell": {"a": 4.511, "c": 8.094}, "sites": [["Ba", "2d", "1/3", "2/3", 0.184], ["H", "1a", 0, 0, 0], ["H", "2d", "1/3", "2/3", 0.8564], ["I", "1b", 0, 0, 0.5]], "relaxed_in": "r²SCAN", "starting_structure": "a calculated one from the Materials Project"}, "ground_state": {"method": "r²SCAN", "program": "dft", "energy_above_hull_meV_per_atom": 0, "magnetic_order": "none"}, "notes_on_the_results": {"notes": ["The conductivity would be 33% higher without four-phonon scattering, and 2% lower in the relaxation-time approximation.", "Our own correction for the longest sound waves, which phono3py's mesh samples poorly, gives 5% of the conductivity.", "The grains' walls are taken to scatter every phonon. The conductivity in grains includes 0.16 W/(m K) of tunnelling, which was calculated again with the walls' scattering added to the modes' widths.", "Tunnelling isn't calculated again for the mean values without four-phonon scattering and with one isotope of each element, but is held at 0.16 W/(m K).", "By the fitted force constants, the lowest optical mode at Γ is 65 cm⁻¹, moving the atoms mostly perpendicular to c, with 69% of its kinetic energy on I and 31% on Ba; and the lowest mode of the waves that double the cell, at A, is 37 cm⁻¹, moving the atoms mostly perpendicular to c, with 99% of its kinetic energy on Ba. Under 40 cm⁻¹ the fit can be off by tens of cm⁻¹, and can hide a weak instability. A mode can be low because its atoms are heavy, so these shares needn't show which atom is held most loosely.", "At 300 K its phonons are strongly damped. Heat then also shifts their frequencies, which is left out, and can change the value by a third or more.", "A separate calculation of its harmonic spectrum, by frozen waves, found no imaginary mode at its own wavevectors."]}, "run_times": {"this_property": ["Drawing of randomly displaced supercells: 1 s on 4 vCPUs (AMD EPYC).", "r²SCAN single point, 128 runs: from 6 s (18 atoms, 2×2×2 k-mesh) to 19 s (30 atoms, 12 k-points) on 4 vCPUs (AMD EPYC), summing to 24 min.", "r²SCAN DFPT permittivity and Born charges with their ground state (6 atoms, 75 k-points, further k-points of its own for the field's response): 19 s on 4 vCPUs (AMD EPYC).", "phono3py and FourPhonon, phonon Boltzmann transport with three-phonon scattering and randomly sampled four-phonon processes, after a fit of force constants to given forces (6 atoms, 2,025 three-phonon q-points): 1.9 min on 16 vCPUs (AMD EPYC).", "Together these used 2.2 vCPU-hours."]}}